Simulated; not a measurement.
{"film": "amorphous InGaZnO₄ of low density (5.24 g/cm³)", "defect": "an oxygen vacancy", "method": "Plane-wave PAW DFT in VASP 6.6.1, with the potentials In_d, Ga_d_GW, Zn, O and H, at 450 eV, in a periodic amorphous cell of about 72 metal atoms, made self-consistent at the one k-point (¼, ¼, ¼). Each run begins with a rough one in PBEsol, which in a charged cell gives a BRMIX warning, as it starts from neutral atoms. Every run is a single point at a structure that r²SCAN relaxed in our DFT code, in a cell that a learned potential had quenched. A defect's structure is a minimum from a search about one site. It needn't be the lowest there, nor its charge the stable one. The cell has one defect for about 100 O, and a uniform background cancels any charge. Its O are matched to the perfect film's by the least movement, which also names any vacant site, and a distance from the defect is from the nearest of that site and its H. r²SCAN and LAK are meta-GGAs, and HSE06 is a screened hybrid. A quadrupole coupling, as NMR sees it, is C_Q = eQV_zz/h, where V_zz is the largest principal value in size of the electric field gradient at the nucleus, with the atoms at rest and no spin. η is that tensor's asymmetry, from 0 to 1, and near 1 the sign of C_Q means little. Q is 2.85783 for ²H, −25.58 for ¹⁷O, 772 for ¹¹⁵In, 107 for ⁷¹Ga and 122 for ⁶⁷Zn, in mb (Pyykkö, Mol. Phys. 116, 1328, 2018), the last good to 8%. The cores are frozen, so their polarisation is left out. The atoms described are any H, any hydroxyl's O, the nearest metal to any H on metal and, where electrons are trapped, the nearby metal or pair of metals whose spheres gain most s electrons in r²SCAN. Beside an H, those must also match the metals that hold the electrons in our DFT code. If that leaves no O or no metal, the most changed one is added, which is that within 4 Å whose 1s level the defect moves most, up or down. In, Ga and Zn count as bonded to O within 2.65, 2.35 and 2.5 Å, and to H within 2.45, 2.2 and 2.25, and H to O within 1.3.", "film's_making": "The film is modelled by 8 cubic, periodic and stoichiometric cells of 168 atoms, with no surface and no hydrogen of their own. A learned potential cooled each from a melt, at 10 K/ps from 1,900 to 700 K, in a swollen box that it then released, which left it less dense, with wider voids. r²SCAN relaxed the cells to zero pressure, though a cube keeps a shear stress of about 1 GPa, and aged them: it put a vacancy (neutral, and +2) or a proton at each O, or a hydride beside each metal atom, relaxed, undid that and relaxed again, and kept any form that was over 0.04 eV lower with no O–O or metal–metal bond. A wider search can still find lower ones. A sputtered or ALD film isn't made so, and its structure may differ.", "known_errors": "Against PySCF's r²SCAN with all electrons in 11 small molecules, the gradients at In, Ga and Zn were on average 10 to 12% too small with the usual potentials, and 2 to 4% with semicore ones, which free the next s and p shells. With either they were about 4% too small at O, and 3% too large at H. In four cells of amorphous InGaZnO₄, semicore potentials raised In's by 10%, Ga's by 9% and Zn's by 4%. No value here is corrected for that. In five defects' cells with the usual potentials, a cutoff of 600 eV or four k-points moved an element's in r²SCAN by under 1% on average. No larger cell was tried, and no second code has repeated a film.", "lab_check": "Against seven measured couplings of Zn, Ga and O in crystalline oxides and hydroxides, r²SCAN's median miss was 20%, which misses our bar of 15%, LAK's 20% and HSE06's 18%. r²SCAN's were 20 to 26% too small at three Ga, 43% at the one Zn, and up to 17% too large at three O. With semicore potentials, which we tried afterwards, its median miss was 18%. We found none at In or H, or in a film.", "series": "Quadrupole couplings: oxygen vacancies in amorphous InGaZnO₄ of low density (5.24 g/cm³)", "cell": {"name": "cell 6, site 143", "atoms_with_no_defect": "In24 Ga24 Zn24 O96", "side_Å": 13.49, "film's_density_g/cm³": 5.24}, "charge": "+2", "metals_about_the_vacant_site_in_the_perfect_film": "InZn3", "atoms_within_4_Å_of_the_defect_or_described_below,_by_their_numbers_in_this_cell,_xyz_in_Å": "the vacant site: 0.00 0.00 0.00; O 107: 1.67 0.79 -0.11; In 2: 0.13 2.22 0.20; Zn 64: 2.03 -0.98 0.38; Zn 52: -2.27 0.05 -0.68; O 146: -1.85 1.69 0.19; Zn 48: -0.75 -1.80 1.61; O 133: -2.24 -1.57 0.39; O 93: 1.14 -1.95 1.66; O 89: -2.35 0.24 -2.56; O 127: 0.46 2.85 2.08; Ga 47: 3.05 1.45 -1.14; O 126: -1.31 -1.16 3.31; O 99: 0.48 3.61 -1.28; O 121: 3.39 -1.87 -0.54; O 85: 2.24 1.88 -2.73", "about_this_form": ["The film doesn't go back once this defect is undone, so its changes include a lasting rearrangement."], "nuclei": [{"nucleus": "¹⁷O of atom 93", "is": "the most changed O within 4 Å", "neighbours_(and_how_many_O_each_metal_has)": "Zn at 1.84 Å (3 O), Ga at 1.85 Å (4 O), Zn at 1.89 Å (3 O)", "from_the_defect_Å": 2.8, "in_the_perfect_film": "Ga at 1.81 Å (4 O), Zn at 1.90 Å (4 O), Zn at 1.95 Å (4 O)", "moved_from_there_Å": 0.31, "in_the_perfect_film_in_r²SCAN": {"C_Q_MHz": 4.08, "η": 0.98}, "C_Q_MHz": {"r²SCAN": 5.16, "LAK": 4.76, "HSE06": 5.31}, "η": {"r²SCAN": 0.47, "LAK": 0.51, "HSE06": 0.47}}, {"nucleus": "⁶⁷Zn of atom 64", "is": "the most changed metal within 4 Å", "neighbours": "O at 1.84, 1.86 and 1.87 Å; nearest metal Ga at 3.04 Å", "from_the_defect_Å": 2.29, "in_the_perfect_film": "O at 1.90, 1.92, 1.94 and 2.14 Å; nearest metal Zn at 2.84 Å", "moved_from_there_Å": 0.28, "in_the_perfect_film_in_r²SCAN": {"C_Q_MHz": 30.8, "η": 0.3}, "C_Q_MHz": {"r²SCAN": 57.5, "LAK": 58.5, "HSE06": 58.3}, "η": {"r²SCAN": 0.11, "LAK": 0.11, "HSE06": 0.12}}], "other_atoms_within_4_Å": {"columns": "the atom (and its neighbours), its distance from the defect in Å, C_Q in MHz in the perfect film in r²SCAN, the same here in r²SCAN, LAK and HSE06, and η here in r²SCAN", "rows": ["O 107 (InGaZn, was InGaZn2) 1.85 1.50 5.77 5.24 5.99 0.41", "In 2 (4 O, was 5 O) 2.23 284 176 172 188 0.52", "Zn 52 (3 O) 2.37 47.1 52.9 53.8 53.3 0.11", "O 146 (InZn2, was InGaZn) 2.51 4.87 6.50 6.05 6.72 0.31", "Zn 48 (3 O, was 4 O) 2.53 35.0 50.3 50.8 51.0 0.18", "O 133 (GaZn2) 2.76 4.44 6.04 5.70 6.16 0.30", "O 89 (GaZn2) 3.48 5.40 4.80 4.35 4.95 0.39", "O 127 (InGaZn) 3.56 4.97 4.85 4.32 5.04 0.51", "Ga 47 (4 O) 3.56 -18.9 17.0 17.0 17.6 0.60", "O 126 (InZn2) 3.75 -4.64 4.15 3.83 4.32 0.94", "O 99 (In2Ga) 3.86 5.38 5.47 4.95 5.74 0.48", "O 121 (GaZn2) 3.90 4.82 4.43 3.90 4.60 0.53", "O 85 (In2Ga) 4.00 2.78 2.17 1.95 2.29 0.35"]}, "run_times": ["r²SCAN ground state, with core levels and field gradients, in VASP, 2 runs (167 to 168 atoms): 752 to 827 s each on 16 vCPUs (AMD EPYC).", "LAK ground state, with core levels and field gradients, in VASP (167 atoms): 1,023 s on 16 vCPUs (Intel Xeon).", "HSE06 ground state, with core levels and field gradients, in VASP (167 atoms): 3,408 s on 16 vCPUs (Intel Xeon)."]}